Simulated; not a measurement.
{"formula": "PbY2I2", "space_group": "P-3m1", "property": "refractive index and optical absorption", "method": {"name": "r²SCAN+rVV10 by independent particles, moved to HSE06's gap, without excitons, local fields, phonons or spin–orbit coupling", "program": "dft", "known_error": "In our test on PbTe, whose gap spin–orbit coupling nearly closes, this method falsely made it a solar cell of 28% efficiency."}, "notes": ["Local fields would lower the index and the absorption most for light polarised perpendicular to its layers. In our tests on four layered semiconductors, that index less the one within the layers was 0.2 to 0.6 too high, so a large birefringence may be half the real one, and a small one many times too small or of the wrong sign. If p, d or f levels of Pb and I form a band edge, spin–orbit coupling mixes them, which can shrink the spread between polarisations.", "The onsets share the error of HSE06's gap. In our tests on ten halides of Tl or Pb, HSE06 without spin–orbit coupling missed the measured gap by 0.3 eV on average, either way.", "In our tests on five halides of Tl or Pb, HSE06's gap with the coupling was 0.4 to 1.0 eV narrower than the measured one.", "The remaining notes are on the crystal's structure and ground state.", "Without spin–orbit coupling, the gap in r²SCAN+rVV10 of a compound of Pb, Bi or Po can be far wider than the real one, as it is in PbTe and Bi₂Te₃.", "With spin–orbit coupling a gap in r²SCAN+rVV10 is usually too narrow, so it needn't be nearer the real one than the gap without."], "caution": "Some of these results are doubtful; see the notes after them.", "structure": {"cell": {"a": 4.39, "c": 10.664}, "sites": [["Pb", "1a", 0, 0, 0], ["Y", "2d", "1/3", "2/3", 0.1589], ["I", "2d", "1/3", "2/3", 0.6613]], "relaxed_in": "r²SCAN+rVV10", "starting_structure": "a calculated one from the Alexandria database"}, "values": {"refractive_index_at_long_wavelengths": 3.4, "electronic_permittivity": 11.6, "refractive_index_at_589_nm": 2.35, "refractive_index_at_589_nm_by_polarisation": {"across c": 1.63, "along c": 3.43}, "birefringence_at_long_wavelengths": 0.752, "birefringence_at_589_nm": 1.805, "abbe_number": null, "onset_of_direct_absorption_at_1_per_μm_eV": 0.92, "onset_above_band_gap_eV": 0.6, "onset_of_direct_absorption_at_10_per_μm_eV": 1.0, "direct_absorption_at_589_nm_per_μm": 18, "efficiency_of_an_ideal_solar_cell_0.5_μm_thick_by_direct_absorption_percent": 4.3}, "ground_state": {"method": "r²SCAN+rVV10", "program": "dft", "energy_above_hull_meV_per_atom": 0, "magnetic_order": "none"}, "notes_on_the_results": {"notes": ["Spin–orbit coupling takes much of HSE06's gap, so this spectrum, which lacks it, may be far from the real one.", "Every transition is moved up by 0.21 eV, which makes the least direct gap 0.92 eV, as in HSE06. The band gap in HSE06 is 0.32 eV, and without phonons nothing is absorbed between the two.", "The transition across r²SCAN+rVV10's least direct gap, at M, is allowed: its Kane energy 2|p|²/m is 1.36 eV, as a mean over polarisations (2.0 across c and 0.00 along c).", "Some polarisation reaches 1 per μm at 0.92 eV, and at 1.58 eV all of them do, a spread of 0.65 eV. By axis, it is first reached at 0.92 eV across c and 1.58 eV along c.", "Up to 8 eV, the mean ε₂, smoothed by 0.1 eV, has peaks of 12 at 1.2 eV, 7.1 at 4.3 eV and 8.7 at 5.8 eV.", "Light of 589 nm lies above the direct gap, so the index there is the real part of a complex one, which we haven't tested and which can change fast with the wavelength. The mean index rises by 0.5203 from 656 to 486 nm, for an Abbe number of 2.6, which doesn't count, since the crystal absorbs at or near those wavelengths.", "Sunlight (AM1.5G) offers 68.6 mA/cm² above the band gap of 0.32 eV, of which a film 500 nm thick on a mirror, with no reflection at its front, absorbs 51.9 by direct transitions. With only the radiative loss of a perfect absorber with that gap, a film's efficiency would be 4.3%.", "Spin–orbit coupling, which is left out, leaves little or no band gap, and may move the onsets too. A solar cell's efficiency could be far from this one.", "The remaining notes are on the crystal's structure and ground state.", "Spin–orbit coupling takes the ground state's density of states at the Fermi level from 0.00 to 0.09 per eV per atom."]}, "run_times": {"this_property": ["HSE06 single point (5 atoms, 72 k-points): 20 s on 16 vCPUs (Intel Xeon).", "HSE06 single point with band energies (5 atoms, 72 k-points, bands at 5 k-points): 23 s on 16 vCPUs (Intel Xeon).", "r²SCAN+rVV10 single point with independent-particle optics (5 atoms, 243 k-points, 76 bands, k·p interpolation between the k-points): 66 s on 4 vCPUs (Intel Xeon).", "r²SCAN+rVV10 single point with independent-particle optics (5 atoms, 243 k-points, 1 k-point for the optics, 20 empty bands): 26 s on 4 vCPUs (Intel Xeon).", "Together these used 18 vCPU-minutes."]}}